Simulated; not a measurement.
{"formula": "EuAl2O(BO3)2", "space_group": "R32", "property": "electric field gradients and quadrupole couplings", "method": {"name": "r²SCAN", "program": "dft", "known_error": "In our tests on 74 crystals, none a known magnet or with a U, 83 quadrupole couplings lay typically 10% from the measured ones, but small ones can be far off, and in four salts with nearly degenerate d orbitals Fe's Mössbauer splittings were mostly 1.6 to 3 times too large."}, "notes": ["The gradients are for atoms at rest. Vzz is the tensor's principal value of largest size. A coupling is the size of eQVzz/h, for the isotope's tabulated quadrupole moment Q (Stone, IAEA, INDC(NDS)-0833, 2021). A site's number counts its element's sites in the structure's order.", "Spin–orbit coupling is left out, which can move the gradients at and beside Eu. In our tests it moved some heavy elements' by next to nothing, and Bi's in Bi₂Se₃ by over half.", "We haven't compared a gradient at Eu with measurement, so the known error doesn't cover it.", "The gradients are those of the magnetic state, whose order, uneven filling of the orbitals or slight distortion can give a site a gradient or an asymmetry that the structure's symmetry forbids. Where it makes a site's atoms differ, the largest is given. An NQR line leaves out the hyperfine field of that order, which would split it.", "The remaining notes are on the crystal's structure and ground state.", "r²SCAN can make the volume of a compound of divalent Eu 5% too small.", "r²SCAN puts europium's filled 4f states too high, so the real gap may be much wider than r²SCAN's.", "r²SCAN can choose the wrong magnetic order, or give one to a crystal that really has none."], "caution": "Some of these results are doubtful; see the notes after them.", "values": {"sites": {"Eu": {"Vzz_1e21_V_per_m2": -13.5, "asymmetry": 0.0, "isotope": "151Eu", "quadrupole_coupling_size_MHz": 294, "highest_NQR_line_MHz": 88.1}, "Al": {"Vzz_1e21_V_per_m2": -3.03, "asymmetry": 0.0, "Vzz_axis": "along c (towards a neighbouring O)", "isotope": "27Al", "quadrupole_coupling_size_MHz": 10.7, "highest_NQR_line_MHz": 3.22}, "B": {"Vzz_1e21_V_per_m2": 2.71, "asymmetry": 0.0, "isotope": "11B", "quadrupole_coupling_size_MHz": 2.66, "highest_NQR_line_MHz": 1.33}, "O1": {"Vzz_1e21_V_per_m2": 4.25, "asymmetry": 0.0, "isotope": "17O", "quadrupole_coupling_size_MHz": 2.63, "highest_NQR_line_MHz": 0.789}, "O2": {"Vzz_1e21_V_per_m2": 6.59, "asymmetry": 0.88, "isotope": "17O", "quadrupole_coupling_size_MHz": 4.08, "highest_NQR_line_MHz": 1.1}}}, "structure": {"cell": {"a": 4.9, "c": 24.077}, "sites": [["Eu", "3a", 0, 0, 0], ["Al", "6c", 0, 0, 0.4303], ["B", "6c", 0, 0, 0.2653], ["O", "3b", 0, 0, 0.5], ["O", "18f", 0.0295, 0.4201, 0.9342]], "relaxed_in": "r²SCAN", "starting_structure": "a calculated one, made by putting other elements into a structure from the Materials Project or the Crystallography Open Database and relaxing it with the learned potential PET-OMat"}, "ground_state": {"method": "r²SCAN", "program": "dft", "energy_above_hull_meV_per_atom": 27, "magnetic_order": "ferromagnetic", "kind_of_order_is_decided_in_this_method": false}, "notes_on_the_results": {"notes": ["By Löwdin's projections, Al's p orbital along the axis of Vzz holds 0.39 electrons, and the two across it 0.37 each on average. These counts move charge from anions to cations, so they compare only between sites with like neighbours, and to about 0.03 electron. In our tests an imbalance of under 0.2 electron followed the gradient poorly.", "Where the asymmetry is near 1, Vzz's sign and axis say little.", "The remaining notes are on the crystal's structure and ground state.", "The magnetic order is undecided, since the lowest states are too close to rank with confidence.", "The gap depends on the order: in r²SCAN and on the same k-points, another state, with opposed spins and no net moment, has a gap that is 0.05 eV wider."]}, "run_times": {"this_property": ["r²SCAN single point with electric field gradients (12 atoms, 256 k-points, spin-polarised): 54 s on 4 vCPUs (Intel Xeon).", "r²SCAN single point (12 atoms, 256 k-points, spin-polarised): 89 s on 4 vCPUs (Intel Xeon).", "Together these used 9.5 vCPU-minutes."]}}